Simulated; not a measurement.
{"subject": "A step of wet etching: the Si–O bond of Si(OH)–O at a corner of the prism Si₆O₉, on the edge between its two triangles, whose other corners bear H, attacked in water by H₃PO₄, with 3 further water molecules", "context": "The cluster is a free molecule that stands for one site of SiO₂, with no lattice to hold it. The etchant is met in hot phosphoric acid. Clusters and etchants are crossed systematically, so this needn't be a workable etch, and one step's rate isn't a film's etch rate.", "cluster_smiles": "O[Si:1]12O[SiH]3O[SiH]4O[SiH](O[SiH](O3)O1)O[SiH](O4)[O:2]2", "etchant_smiles": "[OH:3]P(O)(O)=O", "numbered_atoms": "1 is the centre, 2 leaves it, and 3 or an atom like it attacks. Protons on N, O, S and halogens are free to move, so the names are of the starting forms.", "total_charge": 0, "method": {"search": "A learned potential (OrbMol-v2), with a correction for the solvent that we fitted to DFT, searched at random for the complexes, intermediates and saddles, with protons passing directly or by way of the other molecules. It kept only paths on which the named etchant breaks the named bond, though a water may bind the centre too, and which leave the cluster's other bonds whole. So an attack by another of the molecules, on another bond or on a capping group may be faster. Most of that search ran on a quicker network that we taught to copy the potential, which then refined the lowest. All structures are closed shells, so no path by way of radicals, or of the solid's own electrons and holes, was searched.", "structures_and_vibrations": "B3LYP-D4 in PySCF, in a C-PCM continuum of water with SMD's radii (but at least 2 Å for metals), then converged the lowest candidates, followed each saddle downhill to both its ends by relaxations in short steps, and gave the vibrations, by differences of its forces. Its basis is def2-SVP on H to F, and def2-TZVP on heavier atoms without the main groups' f functions, with diffuse functions on N, chalcogens and halogens. Every structure, vibration and energy here is from DFT or beyond. ", "energies": "Final energies are single points by PySCF, in the def2-TZVPD basis with density fitting, in SMD's continuum of water at 25 °C, with SMD18's radii for Br and I and at least 2 Å for each metal. Elements past Kr have def2's scalar-relativistic core potentials, and there is no other relativity, no spin–orbit coupling and no counterpoise correction. The second continuum is C-PCM, with 1.2 times the van der Waals radii (1.32 Å for H, and at least 2.4 Å for metals) and no surface tensions. The values in a vacuum are on the same structures. There most ions with two or more negative charges don't bind their last electrons, which only the basis holds in.", "charges_and_bond_orders": "Charges, Wiberg's bond orders (both in intrinsic atomic orbitals) and frontier levels are ωB97M-V's in SMD. Atoms are numbered by their lines in that point's own structure, and angles are in degrees.", "free_energies": "A free energy adds to each method's energy the zero-point and thermal terms of a rigid rotor and harmonic oscillator, with Grimme's free-rotor entropy for soft modes, at 1 mol/L. Each state is the lowest arrangement that was found for it, with no symmetry number or entropy of conformers, so values are for one bond. Changes of conformer and of hydrogen bonds, the moves of protons away from an intermediate's centre or within the reactants' and products' complexes, and a metal's uptake of water are all taken to be fast.", "barriers_and_rates": "The barrier is the largest rise in free energy along the path, from the separate reactants, their complex, or any intermediate that is reached before that rise's top. B3LYP-D4, with estimated thermal terms, judges which minima off the path are so reached. But where such a minimum seemed deep enough to raise the barrier, and its way in lay within about 30 kJ/mol of that top, ωB97M-V at 25 °C settles it for all methods. Every method's barrier is along the path that is lowest by ωB97M-V, which needn't be its own lowest. Rates are Eyring's, with no tunnelling or recrossing. The continuum is that of pure water at 25 °C at every temperature, which is a rough stand-in for a hot or concentrated bath, and its own entropy is counted in the energy. Bringing molecules together costs a gas's entropy here, so a barrier from the separate reactants probably grows too fast with temperature, by roughly 15 kJ/mol in 100 K, and these rates give no reliable activation energy."}, "known_errors": "These calculations missed their check against measurements, in every method. On 31 measured rates of molecules in water, ωB97M-V's barriers are 13 kJ/mol (17%) off on average, which is over a hundredfold in rate. It orders 49 of 53 clearly different pairs of molecules' rates rightly, but its differences are about as far off as the measured ones are large. Against 19 etch rates of Si, Ge and their compounds, each taken as one site's barrier, it's 27 kJ/mol (30%) off, and orders only 16 of 21 clear pairs rightly, so it doesn't predict selectivities. Its 22 activation energies are 30 kJ/mol (51%) too low on average. No molecule tested an oxidation, fluoride's attack on Si, or any bond of Si or Ge but Si–O, and nothing tested HfO₂, ZrO₂, a low-k film or any III–V compound but AlN. For Si–O bonds, ωB97M-V's barriers are 13 kJ/mol (19%) too high on average for four methylsiloxanes with H₃O⁺ and OH⁻, but 30 (30%) too low against six etch rates of silica. In our own tests, three new searches in place of the one, with an earlier and less thorough way of following them up, moved 102 barriers by 4 kJ/mol (6%) on average, 13 of them by over 10, and by at most 26. Converging and vibrating the structures again in a triple-zeta basis on every atom moved 21 smaller cases' barriers by 1.2 kJ/mol (1.4%) on average, and by at most 4. The forces leave out the grid's response. Adding it, on a finer grid, moved 34 structures' free energies by 0.3 kJ/mol on average (0.4% of a typical barrier), and by at most 3.", "separate_reactants": {"about": "The zero of every level is the cluster alone at 1 mol/L, and the etchant together with its waters at 1 mol/L, each in the continuum.", "cluster": {"centre": "Si2", "centre's_charge": 1.96, "centre's_neighbours": [{"atoms": "Si2–O3", "group": "O(Si), which leaves", "length_ang": 1.629, "bond_order": 0.71, "charge": -1.01, "hydrogen_bonds_accepted": 0}, {"atoms": "Si2–O1", "group": "OH", "length_ang": 1.612, "bond_order": 0.81, "charge": -0.89, "hydrogen_bonds_accepted": 0, "angle_from_the_leaving_atom": 112}, {"atoms": "Si2–O15", "group": "O(Si)", "length_ang": 1.639, "bond_order": 0.7, "charge": -1.01, "hydrogen_bonds_accepted": 0, "angle_from_the_leaving_atom": 108}, {"atoms": "Si2–O16", "group": "O(Si)", "length_ang": 1.635, "bond_order": 0.71, "charge": -1.01, "hydrogen_bonds_accepted": 0, "angle_from_the_leaving_atom": 110}], "highest_filled_eV": -11.889, "lowest_empty_eV": 0.736}, "etchant_with_its_waters": {"molecules": "H₃PO₄ + 3 H₂O", "highest_filled_eV": -11.023, "imaginary_modes_counted_as_real_per_cm": ["14i"]}}, "mechanism": "associative: the centre takes a new group, and the bond breaks afterwards", "lowest_path_found": [{"point": "the reactants' complex", "molecules": "Si₆H₆O₁₀ + H₃PO₄ + 3 H₂O", "free_energy_at_25_C_kJ_per_mol": {"ωB97M-V": 18.0, "PBE0-D3(BJ)": 10.1, "r²SCAN-D4": 10.3, "LC-ωPBE-D3(BJ)": 14.4, "ωB97M-V in C-PCM": 16.4}, "energy_without_thermal_terms_by_ωB97M-V_kJ_per_mol": -48.6, "centre": "Si2", "centre's_charge": 1.93, "centre's_neighbours": [{"atoms": "Si2–O16", "group": "O(Si), which leaves", "length_ang": 1.626, "bond_order": 0.72, "charge": -1.0, "hydrogen_bonds_accepted": 0}, {"atoms": "Si2–O1", "group": "OH", "length_ang": 1.601, "bond_order": 0.84, "charge": -0.91, "hydrogen_bonds_accepted": 0, "angle_from_the_leaving_atom": 108}, {"atoms": "Si2–O3", "group": "O(Si)", "length_ang": 1.651, "bond_order": 0.67, "charge": -1.0, "hydrogen_bonds_accepted": 1, "angle_from_the_leaving_atom": 109}, {"atoms": "Si2–O12", "group": "O(Si)", "length_ang": 1.641, "bond_order": 0.7, "charge": -1.01, "hydrogen_bonds_accepted": 0, "angle_from_the_leaving_atom": 109}]}, {"point": "saddle 1", "what": "Between the two ends of its descents, Si2–O17 forms.", "unstable_mode_per_cm": "94i", "that_mode_mostly_changes": ["Si2–O17"], "free_energy_at_25_C_kJ_per_mol": {"ωB97M-V": 53.1, "PBE0-D3(BJ)": 54.0, "r²SCAN-D4": 50.1, "LC-ωPBE-D3(BJ)": 53.9, "ωB97M-V in C-PCM": 47.2}, "energy_without_thermal_terms_by_ωB97M-V_kJ_per_mol": -18.7, "centre": "Si2", "centre's_charge": 1.91, "centre's_neighbours": [{"atoms": "Si2–O16", "group": "O(Si), which leaves", "length_ang": 1.636, "bond_order": 0.69, "charge": -1.0, "hydrogen_bonds_accepted": 0}, {"atoms": "Si2–O1", "group": "OH", "length_ang": 1.636, "bond_order": 0.75, "charge": -0.86, "hydrogen_bonds_accepted": 1, "angle_from_the_leaving_atom": 116}, {"atoms": "Si2–O3", "group": "O(Si)", "length_ang": 1.681, "bond_order": 0.64, "charge": -1.02, "hydrogen_bonds_accepted": 0, "angle_from_the_leaving_atom": 101}, {"atoms": "Si2–O12", "group": "O(Si)", "length_ang": 1.642, "bond_order": 0.7, "charge": -1.0, "hydrogen_bonds_accepted": 0, "angle_from_the_leaving_atom": 115}, {"atoms": "Si2–O17", "group": "O(P)", "length_ang": 2.35, "bond_order": 0.18, "charge": -1.01, "hydrogen_bonds_accepted": 0, "angle_from_the_leaving_atom": 81}]}, {"point": "intermediate 1", "what": "an adduct", "molecules": "Si₆H₉PO₁₄ + 3 H₂O", "free_energy_at_25_C_kJ_per_mol": {"ωB97M-V": 44.6, "PBE0-D3(BJ)": 41.5, "r²SCAN-D4": 37.4, "LC-ωPBE-D3(BJ)": 40.7, "ωB97M-V in C-PCM": 38.0}, "energy_without_thermal_terms_by_ωB97M-V_kJ_per_mol": -27.7, "centre": "Si2", "centre's_charge": 1.87, "centre's_neighbours": [{"atoms": "Si2–O16", "group": "O(Si), which leaves", "length_ang": 1.669, "bond_order": 0.64, "charge": -1.01, "hydrogen_bonds_accepted": 0}, {"atoms": "Si2–O1", "group": "OH", "length_ang": 1.665, "bond_order": 0.71, "charge": -0.86, "hydrogen_bonds_accepted": 1, "angle_from_the_leaving_atom": 119}, {"atoms": "Si2–O3", "group": "O(Si)", "length_ang": 1.744, "bond_order": 0.57, "charge": -1.02, "hydrogen_bonds_accepted": 0, "angle_from_the_leaving_atom": 94}, {"atoms": "Si2–O12", "group": "O(Si)", "length_ang": 1.669, "bond_order": 0.66, "charge": -1.01, "hydrogen_bonds_accepted": 0, "angle_from_the_leaving_atom": 116}, {"atoms": "Si2–O17", "group": "O(P)", "length_ang": 1.872, "bond_order": 0.42, "charge": -0.96, "hydrogen_bonds_accepted": 0, "angle_from_the_leaving_atom": 88}]}, {"point": "saddle 2", "what": "Between the two ends of its descents, Si2–O16 breaks, H34 moves from O22 to O16 and H39 moves from O24 to O22.", "unstable_mode_per_cm": "512i", "that_mode_mostly_changes": ["O22–H34", "O16–H34"], "free_energy_at_25_C_kJ_per_mol": {"ωB97M-V": 86.8, "PBE0-D3(BJ)": 84.4, "r²SCAN-D4": 78.0, "LC-ωPBE-D3(BJ)": 82.3, "ωB97M-V in C-PCM": 86.0}, "energy_without_thermal_terms_by_ωB97M-V_kJ_per_mol": 23.2, "centre": "Si2", "centre's_charge": 1.87, "centre's_neighbours": [{"atoms": "Si2–O16", "group": "OH(Si), which leaves", "length_ang": 1.993, "bond_order": 0.35, "charge": -0.9, "hydrogen_bonds_accepted": 0}, {"atoms": "Si2–O1", "group": "OH", "length_ang": 1.65, "bond_order": 0.76, "charge": -0.85, "hydrogen_bonds_accepted": 1, "angle_from_the_leaving_atom": 85}, {"atoms": "Si2–O3", "group": "O(Si)", "length_ang": 1.646, "bond_order": 0.68, "charge": -1.01, "hydrogen_bonds_accepted": 0, "angle_from_the_leaving_atom": 92}, {"atoms": "Si2–O12", "group": "O(Si)", "length_ang": 1.665, "bond_order": 0.66, "charge": -1.01, "hydrogen_bonds_accepted": 0, "angle_from_the_leaving_atom": 86}, {"atoms": "Si2–O21", "group": "O(P)", "length_ang": 1.755, "bond_order": 0.53, "charge": -0.97, "hydrogen_bonds_accepted": 0, "angle_from_the_leaving_atom": 174}], "other_changing_bonds": [{"atoms": "O16–H34", "length_ang": 1.167, "bond_order": 0.46}, {"atoms": "O22–H34", "length_ang": 1.263, "bond_order": 0.37}, {"atoms": "O24–H39", "length_ang": 1.603, "bond_order": 0.16}]}, {"point": "the products' complex", "molecules": "Si₆H₉PO₁₄ + 3 H₂O", "free_energy_at_25_C_kJ_per_mol": {"ωB97M-V": 27.1, "PBE0-D3(BJ)": 14.8, "r²SCAN-D4": 14.5, "LC-ωPBE-D3(BJ)": 23.1, "ωB97M-V in C-PCM": 30.4}, "energy_without_thermal_terms_by_ωB97M-V_kJ_per_mol": -38.5, "centre": "Si2", "centre's_charge": 1.96, "centre's_neighbours": [{"atoms": "Si2–O16", "group": "OH(Si), which leaves", "length_ang": 5.303, "bond_order": 0, "charge": -0.9, "hydrogen_bonds_accepted": 0}, {"atoms": "Si2–O1", "group": "OH", "length_ang": 1.599, "bond_order": 0.85, "charge": -0.93, "hydrogen_bonds_accepted": 0}, {"atoms": "Si2–O3", "group": "O(Si)", "length_ang": 1.635, "bond_order": 0.71, "charge": -1.01, "hydrogen_bonds_accepted": 0}, {"atoms": "Si2–O12", "group": "O(Si)", "length_ang": 1.636, "bond_order": 0.7, "charge": -1.01, "hydrogen_bonds_accepted": 0}, {"atoms": "Si2–O21", "group": "O(P)", "length_ang": 1.633, "bond_order": 0.67, "charge": -0.97, "hydrogen_bonds_accepted": 0}], "imaginary_modes_counted_as_real_per_cm": ["11i"]}], "barrier": {"at_25_C_kJ_per_mol": {"ωB97M-V": 86.8, "PBE0-D3(BJ)": 84.4, "r²SCAN-D4": 78.0, "LC-ωPBE-D3(BJ)": 82.3, "ωB97M-V in C-PCM": 86.0}, "range_over_the_methods_kJ_per_mol": 8.8, "that_range_as_percent_of_ωB97M-V's_barrier": 10, "by_ωB97M-V_it_runs": "from the separate reactants to saddle 2", "its_parts_by_ωB97M-V_kJ_per_mol": {"energy_in_a_vacuum": -46.1, "the_continuum": 69.3, "zero_point_energy": 1.7, "thermal_enthalpy": -2.5, "minus_T_times_entropy": 64.5}, "the_same_rise_by_the_structures'_B3LYP-D4_kJ_per_mol": 78.0}, "rates": [{"celsius": 25, "barrier_by_ωB97M-V_kJ_per_mol": 86.8, "log10_of_the_rate_per_second_with_1_mol_per_L_of_etchant": {"ωB97M-V": -2.4, "PBE0-D3(BJ)": -2.0, "r²SCAN-D4": -0.9, "LC-ωPBE-D3(BJ)": -1.6, "ωB97M-V in C-PCM": -2.3}, "log10_of_the_dilute_rate_constant_from_the_separate_reactants_by_ωB97M-V_L_per_mol_s": -2.4}, {"celsius": 80, "barrier_by_ωB97M-V_kJ_per_mol": 99.0, "log10_of_the_rate_per_second_with_1_mol_per_L_of_etchant": {"ωB97M-V": -1.8, "PBE0-D3(BJ)": -1.4, "r²SCAN-D4": -0.5, "LC-ωPBE-D3(BJ)": -1.1, "ωB97M-V in C-PCM": -1.7}}, {"celsius": 160, "barrier_by_ωB97M-V_kJ_per_mol": 116.8, "log10_of_the_rate_per_second_with_1_mol_per_L_of_etchant": {"ωB97M-V": -1.1, "PBE0-D3(BJ)": -0.8, "r²SCAN-D4": -0.1, "LC-ωPBE-D3(BJ)": -0.6, "ωB97M-V in C-PCM": -1.0}}], "another_path": {"mechanism": "associative: the centre takes a new group, and the bond breaks afterwards", "points": ["the reactants' complex", "saddle 1", "intermediate 1", {"point": "saddle 3", "what": "Between the two ends of its descents, H36 moves from O23 to O1.", "unstable_mode_per_cm": "305i", "that_mode_mostly_changes": ["O1–H36", "O23–H36"], "free_energy_at_25_C_kJ_per_mol": {"ωB97M-V": 62.3, "PBE0-D3(BJ)": 54.7, "r²SCAN-D4": 51.3, "LC-ωPBE-D3(BJ)": 56.0, "ωB97M-V in C-PCM": 61.7}, "energy_without_thermal_terms_by_ωB97M-V_kJ_per_mol": -6.3, "centre": "Si2", "centre's_charge": 1.88, "centre's_neighbours": [{"atoms": "Si2–O16", "group": "O(Si), which leaves", "length_ang": 1.658, "bond_order": 0.66, "charge": -1.01, "hydrogen_bonds_accepted": 0}, {"atoms": "Si2–O1", "group": "OH", "length_ang": 1.789, "bond_order": 0.52, "charge": -0.79, "hydrogen_bonds_accepted": 1, "angle_from_the_leaving_atom": 94}, {"atoms": "Si2–O3", "group": "O(Si)", "length_ang": 1.674, "bond_order": 0.67, "charge": -1.0, "hydrogen_bonds_accepted": 0, "angle_from_the_leaving_atom": 114}, {"atoms": "Si2–O12", "group": "O(Si)", "length_ang": 1.778, "bond_order": 0.55, "charge": -1.01, "hydrogen_bonds_accepted": 1, "angle_from_the_leaving_atom": 96}, {"atoms": "Si2–O17", "group": "O(P)", "length_ang": 1.704, "bond_order": 0.6, "charge": -0.96, "hydrogen_bonds_accepted": 0, "angle_from_the_leaving_atom": 112}], "other_changing_bonds": [{"atoms": "O1–H36", "length_ang": 1.272, "bond_order": 0.36}, {"atoms": "O23–H36", "length_ang": 1.149, "bond_order": 0.48}]}, {"point": "intermediate 2", "what": "an adduct", "molecules": "Si₆H₉PO₁₄ + 3 H₂O", "free_energy_at_25_C_kJ_per_mol": {"ωB97M-V": 54.1, "PBE0-D3(BJ)": 53.2, "r²SCAN-D4": 52.2, "LC-ωPBE-D3(BJ)": 49.7, "ωB97M-V in C-PCM": 55.2}, "energy_without_thermal_terms_by_ωB97M-V_kJ_per_mol": -19.4, "centre": "Si2", "centre's_charge": 1.88, "centre's_neighbours": [{"atoms": "Si2–O16", "group": "O(Si), which leaves", "length_ang": 1.654, "bond_order": 0.68, "charge": -1.0, "hydrogen_bonds_accepted": 0}, {"atoms": "Si2–O1", "group": "OH₂", "length_ang": 1.9, "bond_order": 0.4, "charge": -0.7, "hydrogen_bonds_accepted": 0, "angle_from_the_leaving_atom": 86}, {"atoms": "Si2–O3", "group": "O(Si)", "length_ang": 1.744, "bond_order": 0.57, "charge": -1.01, "hydrogen_bonds_accepted": 1, "angle_from_the_leaving_atom": 95}, {"atoms": "Si2–O12", "group": "O(Si)", "length_ang": 1.657, "bond_order": 0.68, "charge": -1.01, "hydrogen_bonds_accepted": 0, "angle_from_the_leaving_atom": 117}, {"atoms": "Si2–O21", "group": "O(P)", "length_ang": 1.675, "bond_order": 0.65, "charge": -0.96, "hydrogen_bonds_accepted": 0, "angle_from_the_leaving_atom": 120}], "imaginary_modes_counted_as_real_per_cm": ["14i"]}, {"point": "saddle 4", "what": "Between the two ends of its descents, Si2–O16 breaks, H38 moves from O1 to O24 and H39 moves from O24 to O16.", "unstable_mode_per_cm": "344i", "that_mode_mostly_changes": ["O16–H39", "O24–H39"], "free_energy_at_25_C_kJ_per_mol": {"ωB97M-V": 89.2, "PBE0-D3(BJ)": 86.6, "r²SCAN-D4": 81.7, "LC-ωPBE-D3(BJ)": 82.9, "ωB97M-V in C-PCM": 95.9}, "energy_without_thermal_terms_by_ωB97M-V_kJ_per_mol": 27.5, "centre": "Si2", "centre's_charge": 1.86, "centre's_neighbours": [{"atoms": "Si2–O16", "group": "O(Si), which leaves", "length_ang": 1.867, "bond_order": 0.44, "charge": -0.92, "hydrogen_bonds_accepted": 1}, {"atoms": "Si2–O1", "group": "OH", "length_ang": 1.649, "bond_order": 0.78, "charge": -0.88, "hydrogen_bonds_accepted": 0, "angle_from_the_leaving_atom": 86}, {"atoms": "Si2–O3", "group": "O(Si)", "length_ang": 1.68, "bond_order": 0.63, "charge": -1.01, "hydrogen_bonds_accepted": 1, "angle_from_the_leaving_atom": 91}, {"atoms": "Si2–O12", "group": "O(Si)", "length_ang": 1.662, "bond_order": 0.66, "charge": -1.01, "hydrogen_bonds_accepted": 0, "angle_from_the_leaving_atom": 90}, {"atoms": "Si2–O21", "group": "O(P)", "length_ang": 1.806, "bond_order": 0.49, "charge": -0.98, "hydrogen_bonds_accepted": 0, "angle_from_the_leaving_atom": 179}], "other_changing_bonds": [{"atoms": "O1–H38", "length_ang": 1.933, "bond_order": 0.05}, {"atoms": "O16–H39", "length_ang": 1.272, "bond_order": 0.35}, {"atoms": "O24–H39", "length_ang": 1.155, "bond_order": 0.47}], "other_imaginary_modes_counted_as_real_per_cm": ["42i"]}, "the products' complex"], "barrier_at_25_C_kJ_per_mol": {"ωB97M-V": 89.2, "PBE0-D3(BJ)": 86.6, "r²SCAN-D4": 81.7, "LC-ωPBE-D3(BJ)": 82.9, "ωB97M-V in C-PCM": 95.9}}, "net_reaction": {"about": "That bond's reaction with the neutral reagent, between separate molecules in the continuum with no explicit water, each at 1 mol/L but for water, which is pure. Against eight measured equilibria, ωB97M-V's net reactions are 28 kJ/mol (109%) too favourable for the four in which HF replaces a borate's OH, and 6 (47%) off on average for the rest.", "smiles": "O=P(O)(O)O + O[Si]12O[SiH]3O[SiH]4O[SiH](O3)O[SiH](O[SiH](O4)O1)O2 >> O=P(O)(O)O[Si]1(O)O[SiH]2O[SiH]3O[SiH](O)O[SiH](O3)O[SiH](O2)O1", "free_energy_at_25_C_kJ_per_mol": {"ωB97M-V": 24.6, "PBE0-D3(BJ)": 17.5, "r²SCAN-D4": 18.5, "LC-ωPBE-D3(BJ)": 22.8, "ωB97M-V in C-PCM": 26.4}, "energy_without_thermal_terms_by_ωB97M-V_kJ_per_mol": -28.8}, "other_saddles_or_held_points": {"about": "These are the structures' own B3LYP-D4 energies, with no thermal terms, above the reactants' complex. None is on the paths above.", "list": [{"between": ["intermediate 1", "an adduct"], "is_a_saddle": true, "energy_kJ_per_mol": 78.4, "changing_bonds_ang": ["Si–O 1.93", "O–H 1.13", "O–H 1.65", "O–H 1.31"]}, {"between": ["the reactants' complex", "the products' complex"], "is_a_saddle": true, "energy_kJ_per_mol": 86.5, "changing_bonds_ang": ["Si–O 2.18", "O–H 1.03", "O–H 1.52"]}]}, "starts_in_the_search": 9625, "series": ["SiOH with three bridges to a siloxane cage, in which what changes is the cage", "Si(OH)–O at a corner of the prism Si₆O₉, on the edge between its two triangles, whose other corners bear H with each etchant"], "structures_ang": {"the separate cluster": ["O -0.944 -2.600 2.457", "Si -0.558 -1.480 1.365", "O 0.094 -2.146 0.029", "Si 0.745 -1.640 -1.383", "O -0.365 -0.723 -2.177", "Si -0.638 0.900 -2.189", "O 0.791 1.589 -1.754", "Si 2.067 1.010 -0.892", "O 1.995 -0.626 -1.045", "O 1.855 1.397 0.682", "Si 0.745 1.166 1.860", "O -0.700 1.759 1.345", "Si -1.958 1.045 0.561", "O -1.756 1.251 -1.049", "O -1.833 -0.558 0.904", "O 0.513 -0.452 2.049", "H -1.411 -3.411 2.204", "H 1.170 -2.788 -2.175", "H -1.091 1.366 -3.493", "H 3.335 1.547 -1.371", "H 1.186 1.798 3.096", "H -3.242 1.594 0.977"], "the reactants' complex": ["O -2.104 -0.348 -1.355", "Si -1.435 -0.166 0.088", "O -0.067 -1.076 0.255", "Si 1.331 -0.813 1.096", "O 1.173 -1.520 2.561", "Si 0.158 -1.473 3.841", "O 0.105 0.069 4.413", "Si -0.899 1.325 4.068", "O -0.250 2.192 2.844", "Si 0.270 1.982 1.309", "O 1.425 0.812 1.302", "O -0.966 1.374 0.409", "O -2.298 0.639 3.539", "Si -2.595 -0.817 2.834", "O -1.367 -1.800 3.317", "O -2.510 -0.637 1.213", "O 0.856 -2.104 -3.519", "P 0.896 -0.549 -3.467", "O 1.907 -0.196 -2.333", "O 1.509 -0.110 -4.860", "O -0.432 0.121 -3.339", "O 2.103 2.272 -1.742", "O -0.472 2.756 -2.434", "O 0.022 -3.342 -1.445", "H -1.523 -0.199 -2.154", "H 2.492 -1.357 0.408", "H 0.596 -2.416 4.862", "H -1.118 2.180 5.227", "H 0.755 3.248 0.780", "H -3.899 -1.349 3.210", "H 0.504 -2.600 -2.688", "H 2.010 0.805 -2.097", "H 2.407 -0.436 -5.047", "H 1.195 2.599 -1.981", "H 2.714 2.742 -2.330", "H -0.999 2.710 -1.621", "H -0.533 1.850 -2.815", "H -0.098 -2.643 -0.769", "H -0.860 -3.725 -1.579"], "saddle 1": ["O 0.120 1.663 1.887", "Si 0.603 1.075 0.438", "O 2.185 1.637 0.357", "Si 3.160 2.109 -0.857", "O 4.023 0.826 -1.410", "Si 3.762 -0.658 -2.033", "O 2.757 -0.530 -3.332", "Si 1.122 -0.565 -3.464", "O 0.551 0.962 -3.409", "Si 0.602 2.226 -2.363", "O 2.175 2.612 -2.081", "O -0.013 1.732 -0.934", "O 0.569 -1.364 -2.121", "Si 1.309 -1.692 -0.669", "O 2.921 -1.556 -0.944", "O 0.835 -0.544 0.372", "O -1.643 0.396 0.562", "P -2.349 -0.770 -0.032", "O -1.803 -2.146 0.478", "O -3.895 -0.695 0.184", "O -2.261 -0.893 -1.606", "O -4.327 0.226 2.558", "O -1.744 0.397 3.541", "O -0.970 -2.139 2.897", "H 0.790 2.181 2.361", "H 4.084 3.163 -0.453", "H 5.027 -1.286 -2.393", "H 0.686 -1.222 -4.690", "H -0.140 3.349 -2.922", "H 0.980 -3.023 -0.181", "H -1.593 0.734 4.437", "H -1.446 -2.154 1.443", "H -1.362 -1.114 -1.932", "H -4.804 -0.398 3.127", "H -4.136 -0.343 1.116", "H -1.137 0.904 2.953", "H -3.426 0.310 2.959", "H -0.002 -2.175 2.932", "H -1.211 -1.235 3.226"], "intermediate 1": ["O 0.166 1.598 1.893", "Si 0.380 0.873 0.410", "O 2.038 1.404 0.294", "Si 3.056 1.879 -0.860", "O 3.960 0.613 -1.407", "Si 3.718 -0.868 -2.039", "O 2.726 -0.750 -3.350", "Si 1.092 -0.776 -3.495", "O 0.528 0.753 -3.472", "Si 0.575 2.032 -2.437", "O 2.147 2.405 -2.138", "O -0.089 1.578 -1.028", "O 0.523 -1.557 -2.147", "Si 1.261 -1.886 -0.687", "O 2.876 -1.783 -0.962", "O 0.772 -0.748 0.340", "O -1.414 0.377 0.611", "P -2.301 -0.713 0.059", "O -1.955 -2.097 0.668", "O -3.784 -0.340 0.276", "O -2.208 -0.898 -1.497", "O -4.176 0.708 2.536", "O -1.672 0.537 3.612", "O -1.074 -2.049 3.025", "H 0.959 2.048 2.221", "H 3.977 2.927 -0.422", "H 4.991 -1.486 -2.389", "H 0.666 -1.450 -4.716", "H -0.133 3.154 -3.047", "H 0.913 -3.221 -0.215", "H -1.527 0.863 4.514", "H -1.565 -2.095 1.640", "H -1.348 -1.240 -1.832", "H -4.434 1.641 2.467", "H -3.987 0.115 1.198", "H -1.006 0.999 3.041", "H -3.283 0.709 2.972", "H -0.107 -2.134 3.032", "H -1.260 -1.123 3.332"], "saddle 2": ["O 0.545 2.140 -0.023", "Si 0.547 0.491 0.005", "O 1.661 -0.341 0.885", "Si 2.111 -1.906 0.709", "O 1.952 -2.622 2.174", "Si 0.734 -2.626 3.265", "O -0.542 -3.450 2.636", "Si -1.878 -2.934 1.823", "O -1.552 -2.913 0.223", "Si -0.499 -2.164 -0.784", "O 1.031 -2.579 -0.334", "O -0.619 -0.549 -0.571", "O -2.130 -1.392 2.331", "Si -1.071 -0.251 2.868", "O 0.215 -1.076 3.459", "O -0.632 0.701 1.598", "O 1.597 -0.523 -3.808", "P 1.182 0.755 -2.965", "O -0.236 1.073 -3.266", "O 2.214 1.856 -3.400", "O 1.485 0.446 -1.477", "O -2.562 1.870 0.699", "O 2.356 3.627 -1.506", "O -2.538 1.627 -1.906", "H 0.153 2.599 0.735", "H 3.480 -2.073 0.231", "H 1.188 -3.212 4.521", "H -3.029 -3.790 2.087", "H -0.772 -2.580 -2.156", "H -1.694 0.577 3.899", "H 2.513 -0.826 -3.679", "H -2.886 2.412 -2.354", "H 2.312 2.608 -2.718", "H -1.557 1.282 1.189", "H -2.524 2.816 0.917", "H 1.704 3.206 -0.898", "H 1.976 4.488 -1.740", "H -1.679 1.429 -2.355", "H -2.552 1.805 -0.313"], "saddle 3": ["O 0.250 0.817 2.059", "Si 0.033 0.757 0.284", "O 1.192 1.960 0.174", "Si 2.190 2.637 -0.914", "O 3.563 1.743 -1.012", "Si 4.003 0.216 -1.387", "O 3.455 -0.143 -2.897", "Si 2.061 -0.861 -3.399", "O 0.937 0.293 -3.653", "Si 0.241 1.509 -2.793", "O 1.427 2.571 -2.368", "O -0.419 0.939 -1.426", "O 1.574 -1.812 -2.151", "Si 1.814 -1.652 -0.527", "O 3.237 -0.829 -0.377", "O 0.630 -0.782 0.132", "O -1.624 0.759 0.683", "P -2.925 0.119 0.116", "O -2.624 -1.401 -0.146", "O -4.095 0.381 0.986", "O -3.138 0.710 -1.332", "O -3.452 0.448 3.651", "O -1.080 -0.642 3.460", "O -1.575 -2.765 1.854", "H 1.169 0.905 2.352", "H 2.541 4.010 -0.560", "H 5.454 0.086 -1.299", "H 2.269 -1.636 -4.617", "H -0.753 2.154 -3.650", "H 1.897 -2.966 0.105", "H -1.986 -0.201 3.570", "H -2.264 -1.936 0.626", "H -2.248 0.855 -1.736", "H -3.417 1.372 3.942", "H -3.750 0.482 2.709", "H -0.432 0.047 2.808", "H -1.243 -1.468 2.930", "H -2.143 -3.453 2.237", "H -0.768 -3.224 1.566"], "intermediate 2": ["O 2.058 -0.780 0.712", "Si 0.594 -0.404 -0.439", "O -0.663 -0.060 -1.598", "Si -2.098 0.695 -1.617", "O -3.310 -0.413 -1.528", "Si -3.690 -1.671 -0.563", "O -3.839 -1.128 0.985", "Si -2.740 -0.973 2.195", "O -2.106 0.530 2.158", "Si -1.279 1.477 1.103", "O -2.172 1.636 -0.266", "O 0.093 0.709 0.681", "O -1.539 -2.052 1.851", "Si -1.103 -2.804 0.438", "O -2.426 -2.722 -0.531", "O 0.133 -1.973 -0.195", "O 0.885 0.043 -3.890", "P 1.914 0.730 -2.902", "O 3.281 0.679 -3.453", "O 1.331 2.160 -2.649", "O 1.809 -0.040 -1.533", "O 3.633 1.374 0.788", "O 2.147 3.323 -0.521", "O 1.091 -1.450 3.086", "H 2.686 -0.009 0.805", "H -2.294 1.496 -2.823", "H -4.916 -2.312 -1.026", "H -3.334 -1.231 3.502", "H -1.010 2.771 1.722", "H -0.718 -4.191 0.674", "H 0.045 -0.160 -3.424", "H 1.405 3.577 0.051", "H 1.655 2.642 -1.799", "H 4.449 1.221 0.284", "H 3.930 1.636 1.674", "H 2.664 2.660 -0.004", "H 1.762 -1.044 1.635", "H 1.506 -2.225 3.496", "H 0.168 -1.715 2.920"], "saddle 4": ["O 1.092 1.815 1.496", "Si 0.231 0.829 0.493", "O 0.428 -0.839 0.436", "Si 0.033 -1.827 -0.813", "O -1.059 -2.915 -0.250", "Si -2.450 -2.771 0.598", "O -3.571 -2.012 -0.337", "Si -3.965 -0.420 -0.484", "O -3.101 0.231 -1.710", "Si -1.497 0.538 -1.890", "O -0.701 -0.902 -1.956", "O -0.998 1.286 -0.528", "O -3.489 0.284 0.925", "Si -2.401 -0.150 2.076", "O -2.180 -1.766 1.870", "O -0.983 0.660 1.902", "O 3.168 1.856 -2.443", "P 2.925 1.318 -0.990", "O 3.414 2.273 0.047", "O 3.689 -0.067 -0.976", "O 1.413 1.034 -0.857", "O 3.147 -1.486 1.173", "O 1.860 0.486 -4.247", "O -0.176 1.932 3.796", "H 1.944 2.153 1.134", "H 1.180 -2.539 -1.366", "H -2.912 -4.086 1.026", "H -5.391 -0.243 -0.729", "H -1.289 1.309 -3.112", "H -2.913 0.139 3.415", "H 2.678 1.339 -3.164", "H 1.131 1.013 -4.612", "H 3.543 -0.613 -0.139", "H 3.474 -1.091 1.997", "H 2.178 -1.367 1.198", "H 1.424 -0.259 -3.801", "H 0.092 1.365 4.542", "H 0.649 2.211 3.335", "H -0.618 1.286 2.947"]}, "run_times": ["search by a learned potential (OrbMol-v2) plus a model of solvation (39 atoms): 1,055 s on 32 vCPUs (AMD EPYC).", "convergence of saddles, with the descents to their ends, by B3LYP-D4 in C-PCM water, in PySCF, 7 runs (39 atoms): 2,879 to 5,972 s each on 32 vCPUs (AMD EPYC, Intel Xeon).", "relaxation of the lowest candidates by B3LYP-D4 in C-PCM water, in PySCF, 5 runs (39 atoms): 136 to 1,922 s each on 32 vCPUs (AMD EPYC, Intel Xeon).", "vibrations by B3LYP-D4 in C-PCM water, in PySCF, 27 runs (22 to 39 atoms): 640 to 2,254 s each on 32 vCPUs (AMD EPYC, Intel Xeon).", "def2-TZVPD single points in PySCF, in four functionals in SMD water, and in ωB97M-V also in C-PCM and a vacuum, 11 runs (39 atoms): 824 to 1,403 s each on 32 vCPUs (AMD EPYC, Intel Xeon).", "search by a learned potential (OrbMol-v2) plus a model of solvation, 3 runs (17 to 30 atoms): 321 to 734 s each on 16 vCPUs (AMD EPYC, Intel Xeon).", "relaxation of the lowest candidates by B3LYP-D4 in C-PCM water, in PySCF, 2 runs (22 to 30 atoms): 322 to 1,138 s each on 16 vCPUs (AMD EPYC).", "relaxation of the lowest candidates by B3LYP-D4 in C-PCM water, in PySCF, 2 runs (8 to 17 atoms): 66 to 276 s each on 4 vCPUs (AMD EPYC).", "vibrations by B3LYP-D4 in C-PCM water, in PySCF (17 atoms): 212 s on 16 vCPUs (AMD EPYC).", "search by a learned potential (OrbMol-v2) plus a model of solvation (8 atoms): 161 s on 4 vCPUs (AMD EPYC).", "vibrations by B3LYP-D4 in C-PCM water, in PySCF (8 atoms): 79 s on 4 vCPUs (AMD EPYC).", "def2-TZVPD single points in PySCF, in four functionals in SMD water, and in ωB97M-V also in C-PCM and a vacuum (22 atoms): 716 s on 8 vCPUs (AMD EPYC).", "def2-TZVPD single points in PySCF, in four functionals in SMD water, and in ωB97M-V also in C-PCM and a vacuum, 2 runs (8 to 17 atoms): 177 to 200 s each on 4 vCPUs (AMD EPYC).", "def2-TZVPD single points in PySCF, in four functionals in SMD water, and in ωB97M-V also in C-PCM and a vacuum (30 atoms): 1,068 s on 16 vCPUs (AMD EPYC)."]}